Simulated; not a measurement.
{"formula": "ScPSe2S2", "space_group": "P-1", "property": "band gap", "method": {"name": "HSE06, without phonons or spin–orbit coupling, but for the values that name the coupling", "program": "dft", "known_error": "In our tests on 150 semiconductors to which it gave 1 to 4 eV, HSE06 missed the measured gap by 0.3 eV on average, and was up to about 1 eV too narrow in ionic ones."}, "notes": ["HSE06's band edges were sought on its k-mesh, at points where the ground state's bands lie at or near their edges, and where its own levels pointed to a narrower gap. So a place that symmetry doesn't fix is usually taken from those bands, and is only rough.", "Coordinates of k are in the reciprocal axes of the conventional cell."], "values": {"band_gap_eV": 2.08, "gap_type": "indirect", "valence_top_at": "near k = (−0.45, 0.06, 0.15)", "conduction_bottom_at": "near k = (0.08, 0.02, 0.26)", "least_direct_gap_eV": 2.22, "least_direct_gap_at": "near k = (0.11, 0.01, 0.4)", "band_gap_with_spin_orbit_eV": 2.07}, "structure": {"cell": {"a": 6.354, "b": 6.606, "c": 6.871, "alpha": 86.88, "beta": 89.64, "gamma": 80.6}, "sites": [["Sc", "2i", 0.2081, 0.19, 0.062], ["P", "2i", 0.3057, 0.769, 0.8077], ["Se", "2i", 0.1092, 0.5264, 0.7731], ["Se", "2i", 0.4174, 0.2622, 0.3793], ["S", "2i", 0.0745, 0.0243, 0.7521], ["S", "2i", 0.406, 0.7862, 0.09]], "relaxed_in": "r²SCAN+rVV10", "starting_structure": "a calculated one from the Open Quantum Materials Database"}, "ground_state": {"method": "r²SCAN+rVV10", "program": "dft", "energy_above_hull_meV_per_atom": 5, "band_gap_eV": 1.47, "magnetic_order": "none"}, "notes_on_the_results": {"notes": ["The gap with spin–orbit coupling is HSE06's, less the 0.01 eV that the coupling takes from the gap in r²SCAN on this structure."]}, "run_times": {"this_property": ["HSE06 single point with band energies (12 atoms, 60 k-points, bands at 9 k-points): 30 s on 32 vCPUs (AMD EPYC).", "r²SCAN single point (12 atoms, 36 k-points): 10 s on 4 vCPUs (AMD EPYC).", "r²SCAN single point (12 atoms, 144 k-points): 10 s on 16 vCPUs (AMD EPYC).", "r²SCAN single point with band energies, 2 runs (12 atoms, 36 k-points): 8 s (bands at 148 k-points) and 9 s (bands at 59 k-points) on 16 vCPUs (AMD EPYC).", "r²SCAN single point with band energies (12 atoms, 36 k-points, bands at 30 k-points): 13 s on 4 vCPUs (AMD EPYC).", "r²SCAN+SOC single point with band energies (12 atoms, 36 k-points, with a search for the band edges over many further k-points): 14 s on 16 vCPUs (AMD EPYC).", "Together these used 28 vCPU-minutes.", "Of these, the runs added for a study of the band edges with spin–orbit coupling (methods run: r²SCAN, r²SCAN+SOC) used 12 vCPU-minutes.", "A calculation may also rest on runs that weren't added for it."]}}